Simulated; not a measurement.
{"formula": "BiOF", "space_group": "P4/nmm", "property": "core-level shift in X-ray photoemission", "of": {"line": "Bi 4f", "reference": "bismuth, in space group 166"}, "method": {"name": "r²SCAN without spin–orbit coupling, with a core electron taken out of one atom in a supercell of 48 atoms, and the valence electrons relaxed (ΔSCF). Our own script subtracts the reference crystal's result", "program": "VASP 6.6.1, with our DFT code and pydefect 0.10.1 for a charged supercell's images", "known_error": "In our tests on 16 lines of oxides with a gap, 11 shifts were 0.4 to 1.5 eV above the measured ones, by 1.1 on average, and the others, which were Ti's and those of the narrow-gap Bi₂O₂Se, were up to 0.8 below them."}, "notes": ["The hole leaves the supercell charged. The screening part includes a correction of +0.52 eV for its periodic images, with the electrons' permittivity of 4.0 to 4.9 that our DFT code gives in r²SCAN.", "Counted from the valence band's top, as the known error's measurements of such crystals are too, a shift tells as much of that top as of the atom's charge. Counted from the Fermi level, as most spectra are, the line would lie higher by up to that top's real distance from the conduction band. The top is r²SCAN's, whose error differs between kinds of state, so a small shift between two crystals with unlike tops may be the functional's.", "A positive shift is a higher binding energy than the reference's. The initial-state part is from the level's depth in the ground state, and the screening part is positive where the hole is screened less well than in the reference. Satellites, vibrations and surfaces are left out.", "The level's depth is from the crystal's own cell, and the screening part from two runs of the supercell with the same settings, with the hole and without. There the hole's atom is a species of its own, and the others may have softer PAW files.", "The reference was calculated at its measured structure.", "The remaining notes are on the crystal's structure and ground state.", "With spin–orbit coupling a gap in r²SCAN is usually too narrow, so it needn't be nearer the real one than the gap without."], "caution": "Some of these results are doubtful; see the notes after them.", "values": {"binding_energy_from_the_valence_band_top_eV": 157.11, "binding_energy_shift_eV": 0.11, "initial_state_part_eV": -1.34, "screening_part_eV": 1.45, "counted_from": "the valence band's top", "reference_counted_from": "the Fermi level"}, "structure": {"origin_choice": 2, "cell": {"a": 3.741, "c": 6.217}, "sites": [["Bi", "2c", 0.25, 0.25, 0.2077], ["O", "2a", 0.75, 0.25, 0], ["F", "2c", 0.25, 0.25, 0.6531]], "relaxed_in": "r²SCAN", "starting_structure": "a measured one from the Crystallography Open Database"}, "ground_state": {"method": "r²SCAN", "program": "our DFT code", "energy_above_hull_meV_per_atom": 0, "magnetic_order": "none"}, "notes_on_the_results": {"notes": ["In the supercell of the reference, bismuth, the hole raises the Fermi level by 0.3 eV, so these energies may all be too low by up to that much.", "The remaining notes are on the crystal's structure and ground state.", "Without spin–orbit coupling, a wide gap in r²SCAN of an oxide of Bi is typically within about 10% of the measured edge of absorption."]}, "run_times": {"this_property": ["Our DFT code, r²SCAN DFPT permittivity and Born charges with their ground state (6 atoms, 100 k-points, further k-points of its own for the field's response): 9 s on 4 vCPUs (AMD EPYC).", "pydefect, image-charge correction: 1 s on 4 vCPUs (Intel Xeon).", "Its runs, timed or not, include those on its reference."]}}